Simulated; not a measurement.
{"step": "CH3C* → CH3* + C*", "face": "PtSi(011)", "about": "Part of a network of reactions for the thermal atomic layer deposition of PtSi on itself. The slab was cut from the crystal at rev-vdW-DF2's lattice (a = 5.657, b = 3.626, c = 5.967 Å), and is 8.2 Å thick, with its lowest 50% of atoms held and Si outermost. In rev-vdW-DF2 it had the lowest surface energy of 37 endings of 9 low-index faces that aren't polar, each in its smallest cell, at chemical potentials midway between those of the film's equilibria with its two neighbouring solids. In rev-vdW-DF2's tests of this slab with Cl, CO and an adatom, a finer k-mesh than the energies' moved an energy of adsorption by up to 0.02 eV (1.4%), and more held layers by 0.11 eV (9.7%), where the percentages are of those energies' mean size.", "method": "Plane-wave PAW DFT in our DFT code. rev-vdW-DF2 made the structures and vibrations, from starts that learned potentials proposed, and r²SCAN+rVV10, optB88-vdW and RPBE are single points on those structures. optB88-vdW is close kin to rev-vdW-DF2, so their agreement shows little, and RPBE has no dispersion, so it binds large fragments too weakly. A star marks what is adsorbed. Each fragment is alone in its cell on a clean face, where a film that grows is crowded and rough. Energies are electronic, with no zero-point energy unless they say so. The slab is Pt48Si48, with its lowest 48 atoms held, in a cell of 1.58 nm² by 25 Å, with a dipole correction. Its k-mesh is 2×2 shifted for structures and 2×2 shifted for energies, which are extrapolated from a Gaussian smearing of 0.2 eV. Each energy had a search for lower electronic states. rev-vdW-DF2's also tested for a magnet, and the other methods have spin only where it found one. Wavenumbers are with the slab held still, so by the reduced mass the stretch of a bond to one of its atoms is too low, by up to about half where that atom is much the lighter. Reactants and products are each at their lowest found, and apart, from runs that aren't among those timed here. Atoms count as bonded within 1.22 times the sum of their covalent radii plus 0.1 Å, and hollows of different stacking aren't told apart.", "search": "The learned potential PET-MAD began 18 scans and 40 guesses with the bonds half made, and refined the lowest, which it also tried at 24 other places. Another learned potential climbed from 32 copies of the lowest tops. DFT tried 3 of the lowest paths, and a lower one may exist. Moves between sites and conformers are taken to be faster than the step. One calculator jumped between all these structures, which is the likely cause of any warning on its trajectory's energy.", "known_errors": ["Against 15 barriers of small molecules on Ru, Rh, Ir and NiAl, derived from measurements (three are those of functionals that match molecular beams, one of them RPBE), the mean absolute error was 0.41 eV (46% of the mean size) in rev-vdW-DF2, 0.50 (55%) in r²SCAN+rVV10, 0.35 (39%) in optB88-vdW and 0.16 (18%) in RPBE. On average rev-vdW-DF2 put the 7 from the gas 0.56 eV (77%) too low, the 5 splittings on the surface 0.29 eV (31%) too low and the 3 recombinations 0.28 eV (22%) too high. In rev-vdW-DF2, 29 differences between them of over 0.2 eV (0.87 on average) were 58% off, and 86% had the right sign. So rev-vdW-DF2 missed our pass mark (0.2 eV and 25%, with differences under 50% off and 85% right in sign). RPBE met it. Trends between faces are barely tested. No measured case had a halogen, a precursor or a large ligand, or was on Mo or a silicide.", "A random 162 steps were searched again on PET-MAD alone, about three times as hard and from another seed. In rev-vdW-DF2 its top was over 0.1 eV lower (about 14% of a typical barrier) in 24, and that much higher in 11. Only 10 of the lower ones were converged saddles that lead to the products, and those were at most 0.5 eV lower.", "As a test of the program alone, VASP made r²SCAN+rVV10 single points on the same structures for 1099 steps of smaller fragments without spin. Its barriers differed from our DFT code's by a mean 0.004 eV (0.6% of their mean size), and by at most 0.03."], "outcome": "The top is a saddle that was converged on DFT's forces, with a negative curvature along its mode. DFT relaxations from its two sides gave the structures before and after it. Those could stop at 0.05 eV/Å, so either may be a shelf and no true minimum.", "top_above_the_reactants_eV": {"rev-vdW-DF2": 2.71, "r²SCAN+rVV10": 2.82, "optB88-vdW": 2.81, "RPBE": 2.64, "range": "0.18 eV, 7% of their mean size (0.11 eV without RPBE)"}, "reaction_energy_eV": {"rev-vdW-DF2": 0.38, "r²SCAN+rVV10": 0.23, "optB88-vdW": 0.43, "RPBE": 0.25, "range": "0.20 eV, 62% of their mean size (0.20 eV without RPBE)", "signs": "agree"}, "rates": {"about": "By transition-state theory, at kT/h over the highest in free energy of the top and the two sides, with no tunnelling, diffusion or count of equivalent paths. Where two fragments meet, a constant is per site, and is to be multiplied by both coverages. The adsorbate's atoms vibrate harmonically on a rigid slab, with imaginary modes and those under 50 cm⁻¹ raised to that, which understates the entropy of what is loosely bound.", "°C": [200, 300, 400], "forward": {"rev-vdW-DF2_zero_point_change_to_the_top_eV": -0.11, "rev-vdW-DF2_prefactor_over_the_top_at_300_°C_per_s": "2.4e+13", "log10_rate_constant_per_s": {"rev-vdW-DF2": [-14.4, -9.5, -6.0], "r²SCAN+rVV10": [-15.5, -10.4, -6.8], "optB88-vdW": [-15.4, -10.3, -6.7], "RPBE": [-13.6, -8.8, -5.4], "range": [1.9, 1.6, 1.4], "range_without_RPBE": [1.1, 0.9, 0.8]}}, "backward": {"rev-vdW-DF2_zero_point_change_to_the_top_eV": -0.05, "rev-vdW-DF2_prefactor_over_the_top_at_300_°C_per_s": "8.5e+12", "log10_rate_constant_per_s": {"rev-vdW-DF2": [-11.4, -7.1, -4.1], "r²SCAN+rVV10": [-14.1, -9.4, -6.0], "optB88-vdW": [-11.9, -7.6, -4.5], "RPBE": [-12.0, -7.6, -4.5], "range": [2.7, 2.3, 1.9], "range_without_RPBE": [2.7, 2.3, 1.9]}}}, "in_rev-vdW-DF2": {"apart": {"CH3C*": "C to 1 Pt and 2 Si", "CH3*": "C to 1 Si", "C*": "C to 2 Pt and 2 Si"}, "along_the_path": {"before": {"eV_against_the_top_on_the_structures_mesh": -2.7, "parting_C1–C2_Å": 1.49, "bonded": "C to 1 Pt and 2 Si"}, "top": {"eV_against_the_top_on_the_structures_mesh": 0.0, "parting_C1–C2_Å": 2.04, "bonded": "C to 2 Pt and 2 Si; C to 1 Si"}, "after": {"eV_against_the_top_on_the_structures_mesh": -2.12, "parting_C1–C2_Å": 3.08, "bonded": "C to 2 Pt and 2 Si; C to 1 Si"}}, "at_the_top": {"bonds_to_the_slab_Å": {"C1–Si(s)": [1.85, 1.87], "C1–Pt(s)": [2.27, 2.27], "C2–Si(s)": [2.17]}, "own_bonds_Å": {"C2–H3": 1.1, "C2–H4": 1.1, "C2–H5": 1.1}, "bader_charge_e": -1.53, "bader_charges_e": {"C1": -1.44, "C2": -0.3, "H3": 0.08, "H4": 0.06, "H5": 0.06}, "work_function_eV": {"clean": 5.07, "with_it": 4.65}, "d_band_centre_of_the_bonded_atoms_when_clean_eV": -3.4, "largest_move_of_a_slab_atom_Å": 0.15, "wavenumbers_cm-1": "518i 79 119 261 299 325 627 715 740 1135 1350 1393 2935 3034 3054", "structure_Å": "C1 0.00 0.00 0.55; C2 0.97 0.93 2.09; H3 0.29 0.30 2.69; H4 2.00 0.62 2.29; H5 0.76 1.98 2.30; Pt(s) -0.98 1.04 -1.21; Pt(s) 1.20 -1.14 -1.00; Si(s) -1.12 -1.36 -0.01; Si(s) 1.26 1.25 -0.04"}}, "doubts": ["Some of these results are doubtful; see the notes after them."], "notes_on_the_results": {"doubts": ["CH3C* moves an atom of the slab by 0.78 Å, so it doesn't simply lie on the face as that was cut."]}, "run_times": ["a search for a fragment's poses with the learned potential PET-MAD (101 atoms): 201 s on 16 vCPUs (AMD EPYC).", "a search for a step's saddles with the learned potential PET-MAD (101 atoms): 2,116 s on 16 vCPUs (Intel Xeon).", "rev-vdW-DF2 search for a saddle and its ends in our DFT code, with the learned potential PET-MAD choosing the steps, 2 runs (101 atoms): 680 to 4,792 s each on 16 vCPUs (AMD EPYC, Intel Xeon).", "rev-vdW-DF2 relaxation of a slab in our DFT code (96 atoms): 43 s on 16 vCPUs (AMD EPYC).", "rev-vdW-DF2 single point on a slab in our DFT code, with a search for lower electronic states, 3 runs (96 to 101 atoms): 25 to 432 s each on 16 vCPUs (AMD EPYC, Intel Xeon).", "r²SCAN+rVV10 single point on a slab in our DFT code, with a search for lower electronic states, 2 runs (96 to 101 atoms): 137 to 373 s each on 16 vCPUs (AMD EPYC, Intel Xeon).", "optB88-vdW single point on a slab in our DFT code, with a search for lower electronic states, 2 runs (96 to 101 atoms): 42 to 48 s each on 16 vCPUs (AMD EPYC).", "RPBE single point on a slab in our DFT code, with a search for lower electronic states, 2 runs (96 to 101 atoms): 25 to 31 s each on 16 vCPUs (AMD EPYC).", "searches for saddles and their ends with a learned potential, and not DFT (101 atoms): 19 s on one shared H100.", "rev-vdW-DF2 force constants of an adsorbate by finite differences in our DFT code (101 atoms): 874 s on 16 vCPUs (AMD EPYC)."]}